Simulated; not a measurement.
{"formula": "CuGa3As2Te2", "space_group": "P-4m2", "property": "Seebeck coefficient against doping and temperature", "of": {"carriers": "holes"}, "method": {"name": "Boltzmann equation at a constant relaxation time, on HSE06's bands with spin–orbit coupling, as our own script fitted them to its levels and r²SCAN's", "program": "The DFT code and BoltzTraP2 26.3.1", "known_error": "In our tests on 16 doped crystals with gaps under 1 eV in r²SCAN, it missed 66 measured coefficients by 20 μV/K in the median, and nine in ten by under 70. Our checks add no k-points between the lines that a note describes, so a value can occasionally be off by several times what they show, above all where many bands cross near an edge, as in a supercell."}, "notes": ["Each mass is that of one parabolic band with as many holes and the same conductivity or Seebeck coefficient. Those are of the holes alone, and count the undoped crystal's own among them.", "The values without an axis are for grains of all orientations side by side.", "While one sign of carrier conducts, the coefficient depends on how the relaxation time changes with energy, and not on its length. The second set of values has scattering in proportion to the density of states, which in doped crystals missed measurements by more, nearly always falling short, and sometimes had the wrong sign.", "Doping only moves the Fermi level in the static crystal's bands, which is crude at 10²¹ per cm³. Phonon drag and polarons are left out, and whether the crystal can be so doped or so heated isn't calculated.", "The remaining notes are on the crystal's structure and ground state.", "r²SCAN+rVV10 puts Cu's and Ag's filled d levels too high, so such a compound's gap is typically 0.6 to 1.1 eV too narrow, and can close.", "With spin–orbit coupling a gap in r²SCAN+rVV10 is usually too narrow, so it needn't be nearer the real one than the gap without."], "caution": "Some of these results are doubtful; see the notes after them.", "structure": {"cell": {"a": 4.098, "c": 11.733}, "sites": [["Cu", "1a", 0, 0, 0], ["Ga", "1d", 0, 0, 0.5], ["Ga", "2f", 0.5, 0.5, 0.2653], ["As", "2g", 0, 0.5, 0.3822], ["Te", "2g", 0, 0.5, 0.8742]], "relaxed_in": "r²SCAN+rVV10", "starting_structure": "a calculated one, made by putting other elements into a structure from the Materials Project or the Crystallography Open Database and relaxing it with the learned potential PET-OMat"}, "values": {"net_doping_per_cm3": [1e+18, 1e+19, 1e+20, 1e+21], "seebeck_coefficient_microvolt_per_K": {"300 K": [345, 186, 97, 45], "600 K": [516, 327, 177, 85], "900 K": [488, 418, 243, 114]}, "seebeck_coefficient_with_scattering_by_density_of_states_microvolt_per_K": {"300 K": [240, 77, 31, 10], "600 K": [374, 188, 65, 31], "900 K": [230, 270, 114, 56]}, "seebeck_coefficient_by_axis_microvolt_per_K": {"a": {"300 K": [337, 180, 99, 52], "600 K": [517, 330, 186, 94], "900 K": [512, 429, 256, 122]}, "c": {"300 K": [379, 208, 92, -29], "600 K": [511, 318, 147, -1], "900 K": [401, 372, 187, 32]}}, "conductivity_over_relaxation_time_1e18_per_ohm_m_s": {"300 K": [0.087, 0.73, 5.6, 36], "600 K": [0.062, 0.59, 5.2, 37], "900 K": [0.057, 0.5, 4.6, 36]}, "conductivity_over_relaxation_time_by_axis_1e18_per_ohm_m_s": {"a": {"300 K": [0.1, 0.86, 6.3, 49], "600 K": [0.072, 0.69, 6.0, 50], "900 K": [0.068, 0.6, 5.7, 49]}, "c": {"300 K": [0.051, 0.49, 4.3, 10], "600 K": [0.042, 0.41, 3.5, 10], "900 K": [0.036, 0.3, 2.6, 9.9]}}, "undoped_seebeck_coefficient_microvolt_per_K": {"600 K": -400, "900 K": -299}, "undoped_seebeck_coefficient_with_scattering_by_density_of_states_microvolt_per_K": {"600 K": -552, "900 K": -406}, "undoped_seebeck_coefficient_by_axis_microvolt_per_K": {"a": {"600 K": -360, "900 K": -265}, "c": {"600 K": -498, "900 K": -390}}, "undoped_conductivity_over_relaxation_time_1e18_per_ohm_m_s": {"600 K": 0.0012, "900 K": 0.037}, "undoped_conductivity_over_relaxation_time_by_axis_1e18_per_ohm_m_s": {"a": {"600 K": 0.0013, "900 K": 0.041}, "c": {"600 K": 0.001, "900 K": 0.03}}, "undoped_carriers_of_each_sign_per_cm3": {"600 K": 5200000000000000.0, "900 K": 1.8e+17}, "fermi_level_below_the_valence_band_top_eV": {"300 K": [-0.03, 0.04, 0.16, 0.38], "600 K": [-0.15, -0.03, 0.12, 0.36], "900 K": [-0.31, -0.13, 0.07, 0.35]}, "conductivity_mass_in_electron_masses": {"300 K": [0.33, 0.38, 0.5, 0.78], "600 K": [0.46, 0.47, 0.54, 0.77], "900 K": [0.56, 0.56, 0.61, 0.78]}, "seebeck_mass_in_electron_masses": {"300 K": [0.31, 0.4, 0.75, 1.5], "600 K": [0.59, 0.63, 0.84, 1.5], "900 K": [0.85, 0.87, 0.99, 1.4]}, "highest_power_factor_over_relaxation_time_1e10_W_per_m_K2_s": {"300 K": 7.3, "600 K": 26, "900 K": 47}, "doping_at_that_power_factor_per_cm3": {"300 K": 1e+21, "600 K": 1e+21, "900 K": 1e+21}, "seebeck_coefficient_at_that_power_factor_microvolt_per_K": {"300 K": 45, "600 K": 85, "900 K": 114}, "with_a_coefficient_of_at_least_100_microvolt_per_K": {"highest_power_factor_over_relaxation_time_1e10_W_per_m_K2_s": {"300 K": 5.2, "600 K": 23}, "doping_at_that_power_factor_per_cm3": {"300 K": 9e+19, "600 K": 6e+20}, "seebeck_coefficient_at_that_power_factor_microvolt_per_K": {"300 K": 101, "600 K": 101}}, "gap_of_these_bands_eV": 0.8}, "ground_state": {"method": "r²SCAN+rVV10", "program": "dft", "energy_above_hull_meV_per_atom": 16, "magnetic_order": "none"}, "notes_on_the_results": {"notes": ["The bands are r²SCAN's, corrected by a fit to HSE06's own levels at 40 k-points. Near the edges the fit misses a point that is left out of it by about 4 meV, on average.", "The bands have a gap of 0.80 eV, against a gap of 0.29 eV in r²SCAN with spin–orbit coupling. HSE06 was made self-consistent on a thin k-mesh, which can widen a narrow gap by about 0.05 eV.", "Within 0.3 eV of their top, the valence bands have maxima at Γ (one valley) and at Γ (one valley, 0.14 eV lower).", "The sums count the calculated bands' states within 1.2 eV of the band edges, with BoltzTraP2's limit on the Fermi function's argument (fd._FD_XMAX) set to 60. For the second set, our script finds the mean squared velocity at each energy in bins of 0.005 meV, on up to eight randomly shifted k-meshes.", "BoltzTraP2 interpolated the bands from 721 k-points that symmetry leaves distinct, and misses further points near the edges by about 1 meV. The crystal's lattice planes lie up to 11.7 Å apart, so each k-point near a band edge was put on a line of 16 across the zone, at right angles to those planes. As a check, the sums were repeated with lines of half as many, and with a Fourier series that is smoother from one line to the next, each time with other random shifts. That changes the given tables of Seebeck coefficients and conductivities by 2% or less, with a coefficient's size taken as at least 86 μV/K and at most 500.", "The undoped crystal's own electrons and holes change the coefficient by 10 μV/K or more up to 10¹⁸ per cm³ at 900 K, and the second set's often at heavier doping and lower temperature too. Those values hang on the gap, and on giving electrons and holes the same relaxation time.", "The undoped values hang on the gap, and the coefficient above all on the assumption that electrons and holes have the same relaxation time. At 600 K they hold only for a perfect crystal, since a real one's defects can outnumber so few carriers. At 300 K so few carriers cross the gap that they aren't given.", "The highest power factor is sought among the dopings of 10¹⁷ to 10²¹ per cm³ that give the coefficient the carriers' own sign, and leave the Fermi level within 0.5 eV of the gap. At 300, 600 and 900 K it is still rising at one of those limits. At 300 and 600 K its coefficient is under 100 μV/K in size, so the carriers' own conduction of heat would leave a poor thermoelectric."]}, "run_times": {"this_property": ["r²SCAN single point, 2 runs (8 atoms): 11 s (50 k-points) and 14 s (196 k-points) on 4 vCPUs (AMD EPYC).", "r²SCAN single point with band energies, 2 runs (8 atoms, 128 k-points): 13 s (bands at 10 k-points) and 30 s (bands at 85 k-points) on 4 vCPUs (AMD EPYC).", "r²SCAN+SOC single point with band energies, 9 runs (8 atoms, 100 k-points): from 22 s (bands at 30 k-points) to 46 s (bands at 105 k-points) on 16 vCPUs, summing to 6.2 min.", "r²SCAN+SOC single point with band energies, 2 runs (8 atoms, 100 k-points): 44 s (bands at 2 k-points) and 45 s (bands at 6 k-points) on 4 vCPUs (AMD EPYC).", "Gaussian-process model of a hybrid's correction to the bands, 3 runs: 2 to 3 s each on 4 vCPUs (AMD EPYC), summing to 8 s.", "HSE06+SOC single point with band energies, 2 runs (8 atoms, 16 k-points, light settings): 2.5 min (bands at 15 k-points) and 2.7 min (bands at 19 k-points) on 16 vCPUs (AMD EPYC).", "BoltzTraP2, band interpolation and Boltzmann transport, 3 runs (8 atoms, 12 bands): from 28 s to 34 s (both of those: 721 irreducible k-points) on 4 vCPUs (AMD EPYC), summing to 92 s.", "BoltzTraP2, band interpolation and search for valleys (8 atoms, 12 bands, 206 irreducible k-points): 10 s on 4 vCPUs (AMD EPYC).", "Together these used 3.3 vCPU-hours."]}}